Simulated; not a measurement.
{"formula": "Nb2MnFe3", "space_group": "P6_3/mmc", "property": "relaxed structure and formation energy", "method": {"name": "r²SCAN", "program": "dft", "known_error": "On magnetic metals in our tests, it missed measured formation enthalpies by 0.08 eV per atom and volumes by 2% on average. Its competing phases and elements may have used any of our builds. Put on one zero, their energies agreed within 0.13 meV per atom in nine of ten, but about one magnetic run in fifty ended in another state."}, "notes": ["A learned potential took the relaxation's first steps, and DFT finished it. No distortion of lower symmetry was looked for, except any that an order of spins or orbitals brings, so the crystal may be unstable against one.", "The hull is built from a list of measured and predicted phases of these elements, in the same method. Most of those were relaxed by a learned potential and then loosely by DFT, which in a few left the potential's cell as it was.", "In our tests the cohesive energies of 22 transition metals missed by 0.4 eV per atom on average, and a compound carries its elements' errors in proportion.", "The states at the Fermi level are averaged over about 0.1 eV.", "The formation energy is relative to bcc Nb, antiferromagnetic δ-Mn (lower in r²SCAN than its usual form) and ferromagnetic bcc Fe.", "Our list of phases has no other structure of this formula, so none was compared.", "r²SCAN puts the magnetic metals Cr, Fe and Co too low in energy beside many of their compounds, so one that has been made can seem unstable, most of all where that element is among its competing phases. In our tests, the formation energies of CoSb, Co₂P, Zr₂Co, HfCo₂, FeGe, FeSi and Cr₃Si lay about 0.1 to 0.2 eV per atom above measured ones, but those of Pt's alloys with Cr or Fe (CrPt₃, FePt, FePt₃ and Fe₃Pt) lay about as far below.", "r²SCAN can give a metal moments that are too large, or that the real one lacks, and can choose the wrong order."], "caution": "Some of these results are doubtful; see the notes after them.", "structure": {"cell": {"a": 4.862, "c": 8.062}, "sites": [["Nb", "4f", "1/3", "2/3", 0.0602], ["Mn", "2a", 0, 0, 0], ["Fe", "6h", 0.8302, 0.6604, 0.25]], "relaxed_in": "r²SCAN", "before_relaxation": {"source": "a calculated one from the Open Quantum Materials Database", "space_group": "P6_3/mmc", "cell": {"a": 4.789, "c": 7.791}, "sites": [["Nb", "4f", "1/3", "2/3", 0.0646], ["Mn", "2a", 0, 0, 0], ["Fe", "6h", 0.8289, 0.6578, 0.25]]}}, "values": {"formation_energy_eV_per_atom": -0.031, "energy_above_hull_meV_per_atom": 36, "cohesive_energy_eV_per_atom": 5.05, "band_gap_eV": 0.0, "states_at_fermi_level_per_eV_per_atom": 0.76, "unenhanced_sommerfeld_coefficient_mJ_per_K2_per_mol_of_atoms": 1.79, "density_g_per_cm3": 8.22, "volume_Å3_per_atom": 13.75, "magnetic_order": "ferrimagnetic", "kind_of_order_is_decided_in_this_method": true, "net_moment_μB_per_formula_unit": 2.13, "dimensions_of_bonding": 3, "is_polar": false, "nearest_neighbours_Å": {"Fe–Fe": 2.39, "Mn–Fe": 2.47, "Nb–Mn": 2.85}, "neighbours": {"Nb": "3 Mn at 2.85 Å, 9 Fe (3 at 2.85 and 6 at 2.87 Å) and 4 Nb (3 at 2.97 and 1 at 3.06 Å)", "Mn": "6 Fe at 2.47 Å and 6 Nb at 2.85 Å [icosahedron]", "Fe": "4 Fe (2 at 2.39 and 2 at 2.48 Å), 2 Mn at 2.47 Å and 6 Nb (2 at 2.85 and 4 at 2.87 Å) [icosahedron]"}, "lowest_mixture_of_other_formulas": [{"formula": "NbMnFe4", "space_group": "F-43m", "share_of_atoms": 0.75, "formation_energy_eV_per_atom": -0.086, "structure_is_from": "Alexandria"}, {"formula": "Nb", "share_of_atoms": 0.188}, {"formula": "NbMn2", "space_group": "Ama2", "share_of_atoms": 0.062, "formation_energy_eV_per_atom": -0.037}], "energy_above_that_mixture_meV_per_atom": 36}, "notes_on_the_results": {"notes": ["The relaxed crystal is itself among the listed phases, one from OQMD.", "In its magnetic order, a distortion shifts atoms by up to 0.05 Å, which is averaged out in the structure that is given."]}, "run_times": {"relaxation_and_ground_state": ["The learned potential PET-OMat, first guess at the structure, which DFT may not use (12 atoms): 9 s on 4 vCPUs (AMD EPYC).", "r²SCAN single point, 16 runs: from 8 s (12 atoms, 75 k-points, spin-polarised) to 80 s (24 atoms, 160 k-points, spin-polarised, light settings) on 4 vCPUs, summing to 9.9 min.", "r²SCAN single point, 5 runs (12 atoms, 320 k-points, spin-polarised, light settings): 13 to 90 s each on 16 vCPUs, summing to 4.1 min.", "r²SCAN relaxation (12 atoms, 320 k-points, spin-polarised, 6 steps): 62 s on 4 vCPUs (Intel Xeon Platinum 8375C).", "r²SCAN relaxation, 2 runs (12 atoms, 320 k-points, spin-polarised): 25 s (5 steps) and 4.5 min (14 steps) on 16 vCPUs.", "r²SCAN single point, 2 runs (12 atoms, 320 k-points, spin-polarised, light settings): 80 s to 1.7 min each on 4 vCPUs (Intel Xeon).", "r²SCAN single point, 2 runs (12 atoms, 320 k-points, spin-polarised, light settings): 1.9 to 2.6 min each on one H100 GPU.", "r²SCAN single point, 5 runs (12 atoms, 320 k-points, spin-polarised, light settings): 2.2 to 7.4 min each on 16 vCPUs, summing to 25 min.", "r²SCAN single point (12 atoms, 320 k-points, spin-polarised, light settings): 5.0 min on 32 vCPUs (AMD EPYC).", "r²SCAN single point, with its SCF unconverged, 3 runs (12 atoms, 320 k-points, spin-polarised, light settings): 6.5 to 10 min each on 4 vCPUs, summing to 24 min.", "r²SCAN single point, with its SCF unconverged (12 atoms, 320 k-points, spin-polarised, light settings): 10 min on 16 vCPUs (Intel Xeon).", "r²SCAN single point with band energies (12 atoms, 600 k-points, bands at 128 k-points, spin-polarised): 1.8 min on 4 vCPUs (Intel Xeon 6975P-C).", "Together these used 17 vCPU-hours and 4.4 min of an H100."]}}